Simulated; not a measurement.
{"formula": "Na2PuHf2Se6", "space_group": "C2/m", "property": "magnetic ground state among collinear orders", "method": {"name": "r²SCAN+rVV10", "program": "dft", "known_error": "On compounds of Ce, Yb and the actinides in our tests, it told rightly whether a magnet has a net moment or is an antiferromagnet in 29 of 41, and gave moments to 30 of 43 that have no magnetic order."}, "notes": ["The moments are spins alone, and a site's is that within a sphere whose radius is about 0.4 of its atom's shortest bond.", "The values with spin–orbit coupling rest on a further run, with no atom moved and the spins started along c. All the others leave it out. A small change in an actinide's spin doesn't show that the coupling matters little.", "A partly filled 5f shell has several states in r²SCAN, and a calculation can end in one that is up to 0.1 eV per atom above the lowest, with another gap and another ranking of the magnetic orders. In our tests, r²SCAN's volumes for metals with moments on plutonium ran from 6% too small to 10% too large.", "The moments on plutonium are the spins alone, without the orbital moment, which opposes the spin and is usually as large or larger. The real moments on plutonium, and their order, may be quite different, and in many such metals they vanish. With five 5f electrons plutonium's real moment is about 1 μB at most, and with six it is zero, so a larger spin here doesn't mean a larger real moment.", "DFT can miss strong correlation in the 5f bands of plutonium, so the real states at the Fermi level may be quite different.", "r²SCAN+rVV10 can give a metal moments that are too large, or that the real one lacks, and can choose the wrong order."], "caution": "Some of these results are doubtful; see the notes after them.", "values": {"magnetic_order": "antiferromagnetic", "kind_of_order_is_decided_in_this_method": false, "net_moment_μB_per_formula_unit": 0.0, "site_moments_μB": {"Pu": [5.0, -5.0], "Hf": [0.14, -0.14]}, "with_spin_orbit": {"sizes_of_spin_moments_μB": {"Pu": 4.78, "Hf": 0.15}}, "without_it_on_the_same_k_points": {"sizes_of_spin_moments_μB": {"Pu": 5.0, "Hf": 0.14}}, "list_of_orders": [{"order": "the ground state's order (spins opposed in none of the Pu–Pu pairs at 6.76 Å, none at 6.86 Å and all at 7.25 Å)", "energy_meV_per_magnetic_atom": -4.0}, {"order": "parallel spins", "energy_meV_per_magnetic_atom": 0}, {"order": "spins opposed in none of the Pu–Pu pairs at 6.76 Å, half at 6.86 Å and all at 7.25 Å", "energy_meV_per_magnetic_atom": 14.3}, {"order": "spins opposed in none of the Pu–Pu pairs at 6.76 Å, all at 6.86 Å and all at 7.25 Å", "energy_meV_per_magnetic_atom": 31}, {"order": "spins opposed in all of the Pu–Pu pairs at 6.76 Å, half at 6.86 Å and all at 7.25 Å", "energy_meV_per_magnetic_atom": 38}]}, "structure": {"cell": {"a": 6.759, "b": 11.948, "c": 7.247, "beta": 107.8}, "sites": [["Na", "4g", 0, 0.1588, 0], ["Pu", "2c", 0, 0, 0.5], ["Hf", "4h", 0, 0.334, 0.5], ["Se", "4i", 0.2868, 0, 0.2711], ["Se", "8j", 0.2494, 0.1794, 0.7262]], "relaxed_in": "r²SCAN+rVV10", "starting_structure": "a calculated one from the Alexandria database"}, "ground_state": {"method": "r²SCAN+rVV10", "program": "dft", "energy_above_hull_meV_per_atom": 37}, "notes_on_the_results": {"notes": ["By their coarse meshes of k-points, the list's energies can be several meV off.", "The magnetic order is undecided, since the lowest states are too close to rank with confidence. One of them has a net moment of 6.0 μB per formula unit, and the values are for another. Spins are parallel out to 6.86 Å, and opposed in all of the Pu–Pu pairs at 7.25 Å and in all at 8.26 Å. The spins form alternating (001) layers, 6.9 Å apart. With its spins parallel, the net moment is 5.99 μB per formula unit, which counts the spin outside the spheres too.", "This is the lowest state found from seven collinear starts. The list's distances and energies, per Pu, are from rougher runs with fewer k-points, on the structure relaxed from parallel spins. With the full k-points, and relaxed only where that promised a gain, this state lies 1.5 meV per Pu below parallel spins. Relaxing this order promised next to no gain, so its structure is the one to which the parallel start relaxed. The list leaves out further states, from +33 up."]}}